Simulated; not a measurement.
{"formula": "Cs2Mg2BiSb", "space_group": "P4mm", "property": "Bader charges", "method": {"name": "r²SCAN+rVV10, with Bader's analysis of the density", "program": "our DFT code", "known_error": "In our tests on over 100 crystals, our DFT code's and VASP's mean charges of an element differed by 0.01 e in the median, and by about 0.3 e at most, in perchlorates, where our DFT code's match a calculation with all the electrons."}, "notes": ["A Bader charge is not an oxidation state: in a salt it's usually smaller, and in an alloy it also counts how the atoms share the space.", "Our own script averages the atoms' charges, and gives any maximum of the density on a bond between two like atoms of a non-metal or metalloid to those atoms.", "The values leave out spin–orbit coupling.", "The remaining notes are on the crystal's structure and ground state.", "The ground state's two gaps alone don't show whether spin–orbit coupling has inverted the bands.", "Without spin–orbit coupling, the gap in r²SCAN+rVV10 of a compound of Pb, Bi or Po can be far wider than the real one, as it is in PbTe and Bi₂Te₃.", "With spin–orbit coupling a gap in r²SCAN+rVV10 is usually too narrow, unless the bands are inverted, so it needn't be nearer the real one than the gap without."], "values": {"mean_charges_e": {"Cs": 0.68, "Mg": 1.52, "Bi": -2.16, "Sb": -2.22}, "mean_basin_volumes_Å3": {"Cs": 41.4, "Mg": 8.4, "Bi": 60.5, "Sb": 59.3}}, "structure": {"cell": {"a": 4.952, "c": 8.952}, "sites": [["Cs", "1a", 0, 0, 0], ["Cs", "1b", 0.5, 0.5, 0.2835], ["Mg", "2c", 0.5, 0, 0.6463], ["Bi", "1a", 0, 0, 0.46], ["Sb", "1b", 0.5, 0.5, 0.8235]], "relaxed_in": "r²SCAN+rVV10", "starting_structure": "a calculated one from the Open Quantum Materials Database"}, "ground_state": {"method": "r²SCAN+rVV10", "program": "our DFT code", "energy_above_hull_meV_per_atom": 1, "magnetic_order": "none"}, "run_times": {"this_property": ["Our DFT code, r²SCAN+rVV10 single point with Bader charges (6 atoms, 192 k-points): 15 s on 4 vCPUs (Intel Xeon)."]}}